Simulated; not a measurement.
{"molecule": "LaEtCl2", "what": "The cross section and rate for the ionisation of dichloro(ethyl)lanthanum by electrons, with its polarisability, in the gas", "formula": "C2H5Cl2La", "ligands": {"Et": "ethyl"}, "about": "Each species is calculated as one molecule in vacuum, in its lowest form found. Molecules are chosen to fill series, and some have never been made.", "note": "LaEtCl2 has 1 further La–C contact at a bonding distance (2.87 Å) and 1 further La–H contact at a bonding distance (2.43 Å).", "series": ["The ions of MEtCl2, in the gas", "The ions of LaCl2X, in the gas", "The ions of LaEt₃₋ₙClₙ, in the gas"], "method": {"structure": "The lowest form found of the neutral, a singlet, from starts that the learned potential OrbMol-v2 proposed. It was relaxed in ωB97X-D3(BJ), in PySCF.", "cross_section": "The binary-encounter-Bethe (BEB) model of Kim and Rudd (Phys. Rev. A 50, 3954), a formula with no fitted constant, on the binding and kinetic energies of Hartree–Fock orbitals from PySCF 2.15.1. Those are in def2-TZVP. The level with the largest share (100%) of the orbital that ωB97X-D3(BJ)'s ion lacks is moved to ωB97M-V's vertical ionisation energy, as is any that lies above that, and the others keep Hartree–Fock's energies, which are often too deep. The rates depend strongly on those levels, so they're rougher than the peak. It's the total over all the ions that a collision gives, but leaves out excitation followed by autoionisation. Orbitals of like energies are listed together. Atoms beyond Ne have that basis uncontracted, and SBKJC core potentials, after Huo and Kim (Chem. Phys. Lett. 319, 576). Ionisation from those cores is left out.", "on_G₀W₀'s_levels": "The same sum, on ωB97X-D3(BJ)'s orbitals in that basis, with their binding energies from PySCF's G₀W₀ (density-fitted, by analytic continuation), and with no level moved. Each estimates a band of the photoelectron spectrum, without spin–orbit coupling, though beyond about 20 eV a real band often breaks up into satellites. Levels that DFT puts deeper than 40 eV only keep DFT's energies, and are marked so. A level's make-up is Löwdin's, in the free atoms' orbitals.", "dipole_and_polarisability": "ωB97M-V without its VV10 term, in PySCF, with all electrons in x2c-TZVPPall and diffuse functions. The polarisability is the electronic part alone, from the dipole in small static fields."}, "checks_against_measurements": ["On 1 measured peak cross section of a transition metal's compound, BEB on Hartree–Fock's levels is off by 0.30 Å² (2.0%), but that is too few to judge. BEB on G₀W₀'s levels is off by 9.7%.", "The rates, and the cross sections away from the peak, aren't checked.", "On 23 measured first photoelectron bands of transition metals' compounds (mostly closed shells), G₀W₀ is off by a mean of 0.25 eV (2.6%) and at most 0.7 eV, which passes the limit of 5% that was set beforehand. Their deeper levels aren't checked.", "On 16 measured polarisabilities (of hydrides, halides, three metallocenes and OsO4), ωB97M-V is off by a mean of 0.31 Å³ (3.6%), which passes the limit of 6% that was set beforehand, as do its trends. It had no case like this one, so this counts as unchecked."], "vertical_ionisation_energy_eV": {"ωB97M-V": 8.63, "PBE0-D3(BJ)": 8.49, "r²SCAN-D4": 8.35, "B2GP-PLYP-D3(BJ)": 8.55, "CCSD(T)": 8.63}, "Hartree–Fock_orbitals_[binding_eV,kinetic_eV,electrons]": [[9.3, 29.1, 2, "moved to the ionisation energy"], [11.7, 22.5, 6], [12.0, 22.4, 4], [12.6, 22.9, 2], [13.8, 27.6, 2], [14.7, 31.1, 2], [16.2, 25.8, 2], [17.1, 24.3, 2], [22.8, 33.1, 2], [26.4, 21.3, 2], [26.8, 27.2, 2], [28.0, 22.8, 2], [28.7, 24.1, 2], [29.9, 23.1, 2], [30.0, 17.5, 2], [49.3, 17.0, 2], [305.6, 435.9, 4]], "BEB_cross_section_Å²": {"10 eV": 0.278, "12 eV": 0.786, "15 eV": 3.19, "20 eV": 7.2, "30 eV": 12.3, "50 eV": 16.4, "70 eV": 17.1, "100 eV": 16.4, "200 eV": 12.7, "500 eV": 7.28, "1000 eV": 4.37}, "its_peak": {"eV": 69, "Å²": 17.1}, "BEB_rate_coefficient_for_Maxwellian_electrons_m³_per_s": {"kT = 2 eV": {"value": 5.6e-16, "with_the_methods'_highest_and_lowest_ionisation_energies": [5.6e-16, 6.3e-16]}, "kT = 3 eV": {"value": 4.2e-15, "with_the_methods'_highest_and_lowest_ionisation_energies": [4.2e-15, 4.5e-15]}, "kT = 5 eV": {"value": 2.6e-14, "with_the_methods'_highest_and_lowest_ionisation_energies": [2.6e-14, 2.7e-14]}, "kT = 10 eV": {"value": 1.3e-13, "with_the_methods'_highest_and_lowest_ionisation_energies": [1.3e-13, 1.3e-13]}}, "on_G₀W₀'s_levels": {"G₀W₀_levels_[binding_eV,kinetic_eV,electrons,make-up]": [[8.7, 29.5, 2, "64% C 2p"], [11.0, 22.7, 6, "95% Cl 3p"], [11.3, 22.5, 4, "88% Cl 3p"], [11.8, 22.9, 2, "87% Cl 3p"], [13.0, 28.2, 2, "52% C 2p, 44% H 1s"], [13.7, 31.8, 2, "72% C 2p, 23% H 1s"], [15.2, 26.4, 2, "57% C 2p, 33% H 1s"], [16.0, 24.7, 2, "65% C 2p, 30% H 1s"], [20.2, 33.9, 2, "37% C 2s, 35% H 1s"], [22.7, 19.0, 2, "76% Cl 3s"], [23.4, 24.6, 2, "47% Cl 3s"], [24.1, 26.7, 2, "37% Cl 3s, 32% C 2s"], [26.5, 23.5, 4, "86% La 5p"], [26.8, 20.0, 2, "77% La 5p"], [44.5, 17.2, 2, "97% La 5s", "DFT's"], [279.7, 435.5, 4, "99% C 1s", "DFT's"]], "BEB_cross_section_Å²": {"10 eV": 0.255, "12 eV": 1.22, "15 eV": 4.1, "20 eV": 8.55, "30 eV": 14.3, "50 eV": 18.6, "70 eV": 19.2, "100 eV": 18.2, "200 eV": 13.9, "500 eV": 7.94, "1000 eV": 4.75}, "its_peak": {"eV": 66, "Å²": 19.2}, "BEB_rate_coefficient_for_Maxwellian_electrons_m³_per_s": {"kT = 2 eV": 7e-16, "kT = 3 eV": 5.3e-15, "kT = 5 eV": 3.1e-14, "kT = 10 eV": 1.5e-13}, "agreement": "Its first level, at 8.70 eV, is 1% above ωB97M-V's vertical ionisation energy. Its peak is 12% above that on Hartree–Fock's levels, and its rate at kT = 3 eV is 24% above theirs."}, "in_ωB97M-V": {"dipole_moment_D": 4.17, "mean_polarisability_Å³": 15.0}, "atoms_in_ωB97X-D3(BJ)_Å": "La 0.000 0.000 0.000; C -1.492 -1.236 -2.113; C -0.127 -0.613 -2.359; H -2.303 -0.763 -2.670; H -1.528 -2.311 -2.299; H -1.864 -1.164 -1.039; H -0.176 0.218 -3.064; H 0.602 -1.345 -2.709; Cl 1.624 -1.514 1.392; Cl -0.405 2.557 0.398", "run_times": ["ωB97X-D3(BJ) relaxations of a neutral species, with its vibrations, and its single points in four functionals and with spin–orbit coupling, and its ions at that structure, its Hartree–Fock orbitals and its dipole in small fields, in PySCF (10 atoms): 502 s on 8 vCPUs (AMD EPYC).", "ωB97X-D3(BJ) single points of a neutral and its cation, with the neutral's Hartree–Fock orbitals and G0W0 levels, in PySCF (10 atoms): 88 s on 4 vCPUs (AMD EPYC)."]}